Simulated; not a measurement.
{"formula": "CdC4N2H4Cl2", "space_group": "C2/m", "property": "point defect", "of": {"defect": "N vacancy"}, "method": {"name": "DD-RSH-CAM supercell at one k-point, with the atoms held where r²SCAN+rVV10 left them after a search in PBEsol, and corrected for its size", "program": "VASP 6.6.1, with our DFT code for the band gap and the permittivities, and pydefect 0.10.1 for the correction", "known_error": "Seven anion vacancies' levels were 0.2 eV from measured ones on average."}, "notes": ["Charges from +3 to −1 were calculated, in a supercell of 78 atoms whose images lie 9.9 Å apart. There, at one mean-value k-point, away from Γ, VASP relaxed 14 defect structures with PBEsol, and then, with r²SCAN+rVV10, the best at each charge that the defect held. A relaxation stops, often at its first step in the second functional, once it is predicted to gain under 4 meV more in the first or 8 meV in the second, and that gain is counted. One that runs out of steps may have up to 50 meV left. The size correction (after Kumagai and Oba) uses a static permittivity of 4.3 to 5.3 by axis.", "The remaining notes are on the crystal's structure and ground state.", "The gap in r²SCAN+rVV10 is typically 20 to 30% too narrow, by our tests."], "caution": "Some of these results are doubtful; see the notes after them.", "structure": {"cell": {"a": 11.722, "b": 7.524, "c": 3.725, "beta": 94.37}, "sites": [["Cd", "2a", 0, 0, 0], ["C", "8j", 0.0912, 0.4078, 0.9104], ["N", "4g", 0, 0.3164, 0], ["H", "8j", 0.1647, 0.3332, 0.8348], ["Cl", "4i", 0.1578, 0, 0.537]], "relaxed_in": "r²SCAN+rVV10", "starting_structure": "a measured one from the Crystallography Open Database"}, "values": {"host_band_gap_eV": 5.73, "stable_charges": [1, 0, -1], "transition_levels": [{"charges": "+1/0", "above_valence_band_eV": 0.64, "below_conduction_band_eV": 5.1}, {"charges": "0/-1", "above_valence_band_eV": 3.9, "below_conduction_band_eV": 1.83}]}, "ground_state": {"method": "r²SCAN+rVV10", "program": "our DFT code", "energy_above_hull_meV_per_atom": 196, "magnetic_order": "none"}, "notes_on_the_results": {"notes": ["VASP then ran DD-RSH-CAM on three of the defect's structures and on the perfect cell, with the atoms held. Those are the states that were stable in r²SCAN or might become so, and the hybrid hasn't tested any other charge. The valence-band top is the perfect cell's highest level, moved by r²SCAN's step from its k-point to the true top, and the gap of 5.7 eV is DD-RSH-CAM's by our DFT code. DD-RSH-CAM's share of exact exchange falls from 100% at short range to 32% at long range, which is the inverse of the crystal's electronic permittivity, and is half way between at 0.4 Å.", "As the Fermi level rises through the gap, the defect's charge goes from +1 to 0, then −1. (+1/0) lies 0.64 eV above the valence-band top and 5.10 eV below the conduction-band bottom. (0/−1) lies 3.90 eV above the valence-band top and 1.83 eV below the conduction-band bottom.", "Counting from the valence-band top, the study from r²SCAN+rVV10's energies, in HSE06's gap of 3.8 eV, has (0/−1) at 2.71 eV. That puts (0/−1) 1.14 eV below HSE06's conduction-band bottom.", "At a charge of +1, its 2 nearest C (at first 1.33 Å away) move about 0.35 Å inwards, and two C have formed a bond of 1.35 Å. At a charge of 0, with one unpaired electron and 86% of the atoms' spin on two C and one N, its 2 nearest C (at first 1.33 Å away) move about 0.35 Å inwards, and two C have formed a bond of 1.37 Å. At a charge of −1, its 2 nearest C (at first 1.33 Å away) move about 0.3 Å inwards, and two C have formed a bond of 1.42 Å.", "At a charge of +1, DD-RSH-CAM leaves a force of 0.9 eV/Å, net of any in the perfect cell, on an atom, so that state might gain up to some tenths of an eV by relaxing."]}, "run_times": {"this_property": ["Our DFT code, r²SCAN DFPT permittivity and Born charges with their ground state (13 atoms, 54 k-points, further k-points of its own for the field's response): 9 s on 16 vCPUs (AMD EPYC).", "Our DFT code, RPA@r²SCAN dielectric matrix at one q-point with its ground state (13 atoms, 3 k-points, 683 empty bands, 150 eV screening cutoff): 6 s on 16 vCPUs (AMD EPYC).", "Our DFT code, DD-RSH-CAM single point (13 atoms, 54 k-points): 16 s on 16 vCPUs (AMD EPYC).", "Our DFT code, DD-RSH-CAM's screened stand-in single point with band energies (13 atoms, 54 k-points, bands at 4 k-points): 89 s on 16 vCPUs (Intel Xeon).", "Our DFT code, r²SCAN single point, 2 runs (13 atoms): 7 s (54 k-points) and 14 s (240 k-points) on 4 vCPUs (AMD EPYC).", "Our DFT code, r²SCAN single point with band energies (13 atoms, 54 k-points, bands at 118 k-points): 6 s on 16 vCPUs (AMD EPYC).", "Our DFT code, r²SCAN single point with band energies, 2 runs (13 atoms, 54 k-points): 6 s (bands at 35 k-points) and 6 s (bands at 15 k-points) on 4 vCPUs (AMD EPYC).", "Our DFT code, HSE06 single point with band energies (13 atoms, 54 k-points, bands at 4 k-points): 40 s on 16 vCPUs (Intel Xeon).", "Our DFT code, r²SCAN single point with band energies (13 atoms, 135 k-points, bands at 4 k-points): 11 s on 4 vCPUs (AMD EPYC).", "Our DFT code, r²SCAN DFPT Γ-point phonons, permittivity and Born charges with their ground state (13 atoms, 54 k-points, further k-points of its own for the field's response): 19 s on 16 vCPUs (AMD EPYC).", "pydefect, finite-size charge corrections, 15 runs: 2 to 3 s each on 4 vCPUs, summing to 37 s.", "Its runs, timed or not, include those on the perfect crystal, and the semilocal search for the defect's structures."]}}